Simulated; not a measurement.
{"material": "amorphous Zr₆₆Sc₂₂Al₆Nb₆ oxide", "nominal_atomic_percent": {"Al": 2.08, "Nb": 2.08, "O": 65.4, "Sc": 7.61, "Zr": 22.84}, "how_its_cells_were_made": "The learned potential PET-MAD-S 1.6 cooled 6 melts of about 101 atoms (starting temperature 3400 to 3700 K) at 77 to 230 K/ps, with its pressure corrected to DFT's, to 45% of their starting temperature, and then to 300 K in a few ps. VASP, in r²SCAN+rVV10 without spin, then relaxed each glass's atoms and volume at 0 K. Springs kept the hot anions from pairing. So fast a quench leaves more disorder than a real glass has, and the composition may really crystallise or unmix.", "cell": "Number 4 of 6. One cell's values scatter about the glass's.", "atoms_in_the_cell": {"Al": 3, "Nb": 2, "O": 66, "Sc": 7, "Zr": 23}, "structure": {"method": "A learned potential's quench, last relaxed in r²SCAN+rVV10 by our DFT code.", "cubic_cell_side_angstrom": 10.725, "positions_angstrom": {"Al": [[7.72, 2.99, 1.86], [7.71, 3.27, 8.71], [5.37, 10.41, 1.36]], "Nb": [[8.53, 1.12, 3.91], [9.61, 5.78, 5.17]], "O": [[8.7, 8.61, 10.31], [8.96, 10.29, 7.71], [5.7, 8.42, 6.04], [3.68, 8.87, 3.73], [9.64, 1.59, 5.41], [6.33, 5.79, 3.51], [1.52, 9.36, 0.66], [8.64, 4.73, 8.72], [7.93, 5.41, 5.93], [9.65, 10.36, 3.25], [1.66, 1.24, 0.56], [0.31, 9.27, 5.56], [3.12, 8.59, 9.1], [4.94, 0.61, 2.93], [2.45, 3.29, 4.41], [0.06, 4.31, 4.83], [2.2, 0.87, 3.64], [8.81, 2.05, 9.37], [6.32, 9.2, 2.46], [4.26, 0.14, 5.6], [2.79, 6.73, 0.41], [2.85, 8.69, 6.43], [9.99, 0.1, 0.64], [3.34, 0.33, 8.39], [10.58, 6.34, 6.96], [4.23, 6.81, 7.79], [5.97, 2.97, 8.91], [4.85, 3.75, 3.68], [4.25, 5.05, 9.82], [5.48, 6.76, 1.1], [0.33, 3.17, 7.36], [0.39, 7.36, 1.76], [8.02, 7.79, 7.89], [4.47, 0.93, 0.25], [8.06, 6.0, 0.87], [9.19, 5.95, 3.29], [0.7, 6.77, 4.45], [3.27, 6.2, 3.04], [6.37, 6.16, 9.05], [6.09, 0.03, 7.75], [2.58, 5.55, 6.26], [3.57, 3.77, 1.24], [10.57, 1.93, 2.82], [1.48, 0.98, 6.12], [7.92, 3.11, 3.64], [9.18, 3.49, 1.02], [7.32, 0.0, 4.66], [3.03, 3.08, 9.27], [0.48, 8.35, 8.52], [0.46, 1.08, 8.88], [6.74, 10.37, 0.08], [10.31, 6.25, 10.17], [0.54, 3.75, 10.08], [6.21, 3.57, 1.14], [7.8, 1.21, 2.04], [3.77, 2.74, 6.83], [1.91, 5.57, 8.74], [1.31, 9.25, 3.19], [9.02, 7.71, 5.2], [5.54, 4.81, 6.61], [7.75, 2.44, 7.14], [4.04, 9.22, 0.89], [1.14, 4.76, 1.81], [8.75, 8.3, 2.25], [5.9, 2.21, 5.21], [5.7, 8.6, 8.96]], "Sc": [[6.55, 4.16, 4.81], [0.72, 2.33, 4.6], [8.21, 6.54, 9.72], [9.77, 8.51, 6.96], [10.72, 8.27, 10.55], [7.18, 7.11, 2.26], [8.29, 10.0, 1.37]], "Zr": [[2.63, 8.02, 2.05], [3.83, 4.69, 7.73], [4.06, 1.95, 4.21], [4.44, 9.4, 7.52], [2.01, 5.25, 4.35], [10.03, 5.46, 1.46], [5.69, 1.84, 7.08], [2.07, 1.85, 7.83], [10.66, 4.84, 8.42], [2.23, 4.75, 0.06], [0.8, 0.28, 2.16], [6.37, 6.7, 7.12], [4.86, 5.13, 2.23], [2.13, 9.96, 5.01], [4.58, 7.1, 10.0], [9.62, 1.42, 7.46], [4.75, 2.88, 10.58], [10.38, 2.02, 10.72], [5.47, 9.64, 4.29], [10.22, 8.27, 3.61], [7.42, 9.65, 9.01], [1.98, 7.33, 7.62], [2.88, 10.44, 10.35]]}}, "density": {"method": "The volume that VASP's r²SCAN+rVV10 gave after the learned potential's quench.", "known_error": "It was 4% from the measured density (root mean square) in 45 oxide glasses and dense films.", "g_per_cm3": 5.03}, "thermal_conductivity": {"method": "Calculated by the harmonic theory of Allen and Feldman, in r²SCAN+rVV10 without spin, by our plane-wave PAW DFT code. That relaxed the cell's atoms again at its volume, to 0.003 eV/Å, and found its force constants by perturbation theory, at 500 eV and Γ. They were interpolated to 4×4×4 wavevectors, with the long-ranged forces of the Born charges. A mode's diffusivity sums its couplings to the others by the heat flux, and we gave that sum's delta function a Gaussian's standard deviation of 1.2 meV, which is four spacings of the lower half of the modes. The modes have Bose–Einstein statistics, and the structure is frozen at every temperature. Anharmonicity, the long free paths of sound waves, any electrons' heat and a film's interfaces are left out.", "known_error": "It usually reads low, and it failed its check on films. For about 55 bulk oxide glasses at room temperature, it gave a median 0.8 of the measured value, and 0.65 to 1.1 for eight in ten. About a quarter of those were measured as diffusivities, which we multiplied by our own heat capacities. For 19 oxide and nitride films the median was 0.8 too, but that range was 0.5 to 1.6, and it predicted the changes between one laboratory's films no better than assuming none. In–Zn and In–Ga–Zn oxides read 0.45 to 0.75, and no oxide of Hf or Zr could be checked. Other temperatures are nearly unchecked, and the cold values can be much lower still, as Si₃N₄'s was at 100 K.", "cautions": ["Some of these results are doubtful; see the notes after them."], "at_300_k_w_per_m_k": 1.11, "along_x_y_and_z_at_300_k_w_per_m_k": [1.09, 1.05, 1.2], "by_temperature_w_per_m_k": {"100 K": 0.533, "150 K": 0.758, "200 K": 0.92, "250 K": 1.03, "300 K": 1.11, "400 K": 1.21, "500 K": 1.27, "600 K": 1.3}, "notes_on_the_results": {"cautions": ["In this cell, some interpolated modes away from Γ are imaginary, and are left out.", "In this cell, halving or doubling the Gaussian changes the value at 100 K by 14%."]}}, "dielectric_response": {"method": "Perturbation theory in r²SCAN+rVV10 by our DFT code, on a shifted 2×2×2 mesh, with the ions' part from the harmonic modes at Γ. One soft mode can dominate that part in a cell.", "known_error": "These weren't themselves checked against measurements. In 356 oxide cells both constants were a median 2% above those of a method in VASP, whose static constant erred by about 25% against measured oxides. That one was 1.6 to 1.8 times too high for five of nine films with much La or Zr, and only 0.4 to 0.6 of the four highest measured constants, those of Nb₂O₅, SrTa₂O₆, LaLuO₃ and a bismuth borate.", "electronic_dielectric_constant": 4.56, "static_dielectric_constant": 23.1, "mean_born_charges_e": {"Al": 3.08, "Nb": 5.85, "O": -2.53, "Sc": 3.9, "Zr": 5.17}}, "notes_on_the_results": {"remarks": ["1 of the 6 melts showed Bragg peaks at first, and ended amorphous only when cooled again, faster."]}, "run_times": ["r²SCAN+rVV10 relaxation, perturbation theory with a field and Allen–Feldman sums in our DFT code (101 atoms): 565 s on 16 vCPUs (AMD EPYC)."]}